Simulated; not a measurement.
{"formula": "K4Nb6O17", "space_group": "Pnma", "property": "the optical frequencies, with the atoms that move in each", "method": {"name": "lattice dynamics at Γ, starting from the crystal as relaxed in r²SCAN0", "program": "our DFT code", "in_general": "The harmonic frequencies at the zone centre of the primitive cell are calculated in the ground state's own method and magnetic order, for a metal or an insulator. They leave out the longitudinal shift, anharmonicity and the rest of the zone, so they can't show that a crystal is stable. Against 15 or more crystals' measurements, r²SCAN's and HSE06's highest frequency was typically 2 or 3% off, more if soft. Our DFT code gives the force constants, or VASP the forces on displaced atoms, from which our own scripts take them. The scripts impose the crystal's symmetry and the acoustic sum rule, and find the modes."}, "structure": {"cell": {"a": 32.995, "b": 7.778, "c": 6.455}, "sites": [["K", "4c", 0.0191, 0.25, 0.2226], ["K", "4c", 0.0834, 0.25, 0.662], ["K", "4c", 0.2178, 0.25, 0.344], ["K", "4c", 0.2809, 0.25, 0.8414], ["Nb", "4c", 0.405, 0.25, 0.355], ["Nb", "4c", 0.451, 0.25, 0.8119], ["Nb", "8d", 0.126, 0.0074, 0.2316], ["Nb", "8d", 0.1746, 0.0026, 0.7875], ["O", "4c", 0.0029, 0.25, 0.6309], ["O", "4c", 0.1198, 0.25, 0.2081], ["O", "4c", 0.1691, 0.25, 0.7698], ["O", "4c", 0.3426, 0.25, 0.2781], ["O", "4c", 0.3809, 0.25, 0.6912], ["O", "4c", 0.4293, 0.25, 0.1036], ["O", "4c", 0.4542, 0.25, 0.508], ["O", "8d", 0.0684, 0.5121, 0.3034], ["O", "8d", 0.109, 0.5129, 0.9062], ["O", "8d", 0.1488, 0.0033, 0.4904], ["O", "8d", 0.1789, 0.5019, 0.086], ["O", "8d", 0.2249, 0.5232, 0.705]], "relaxed_in": "r²SCAN0", "starting_structure": "a measured one from the Crystallography Open Database"}, "values": {"lowest_optical_vibration_at_Γ_in_cm⁻¹": null, "highest_vibration_at_Γ_without_the_longitudinal_shift_in_cm⁻¹": null}, "notes_on_the_results": {"notes": ["Optical vibrations: no result. This cell's response would need more memory than we allow."]}, "run_times": {"this_calculation": ["Our DFT code, r²SCAN0 DFPT Γ-point phonons with their ground state, out of memory (108 atoms, 9 k-points): 20 min on 32 vCPUs (AMD EPYC)."]}}